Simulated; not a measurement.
{"formula": "Pb8Fe3F24", "space_group": "P-1", "property": "magnetic ground state among collinear orders", "method": {"name": "r²SCAN+U (U = 2.5 eV on Fe)", "program": "dft", "known_error": "On oxides and halides with a U in our tests, it told rightly whether a magnet has a net moment or is an antiferromagnet in 158 of 184, missed measured ordered moments by 0.3 μB on average, and gave an order to 10 of 11 that really have none. Its competing phases and elements may have used any of our builds. Put on one zero, their energies agreed within 0.13 meV per atom in nine of ten, but about one magnetic run in fifty ended in another state."}, "notes": ["The moments are spins alone, and a site's is that within a sphere whose radius is about 0.4 of its atom's shortest bond.", "A label such as Fe1 counts that element's sites, in the structure's order.", "The values with spin–orbit coupling rest on a further run, with no atom moved and the spins started along c. All the others leave it out.", "In our tests on five chlorides and bromides, the gap in r²SCAN with a U was up to 1.5 eV too narrow. We have tested no fluoride, whose gap may be several eV too narrow."], "caution": "Some of these results are doubtful; see the notes after them.", "structure": {"cell": {"a": 5.61, "b": 9.4, "c": 10.405, "alpha": 74.82, "beta": 74.87, "gamma": 89.54}, "sites": [["Pb", "2i", 0.0882, 0.4359, 0.827], ["Pb", "2i", 0.1767, 0.8983, 0.6444], ["Pb", "2i", 0.2677, 0.3596, 0.4481], ["Pb", "2i", 0.3557, 0.829, 0.2608], ["Fe", "1a", 0, 0, 0], ["Fe", "2i", 0.4534, 0.2516, 0.0927], ["F", "2i", 0.0215, 0.875, 0.4498], ["F", "2i", 0.0367, 0.1402, 0.8165], ["F", "2i", 0.078, 0.6152, 0.3687], ["F", "2i", 0.109, 0.6423, 0.6422], ["F", "2i", 0.1709, 0.3695, 0.0852], ["F", "2i", 0.2677, 0.8751, 0.8991], ["F", "2i", 0.3009, 0.1076, 0.0285], ["F", "2i", 0.2925, 0.1374, 0.2821], ["F", "2i", 0.3984, 0.6241, 0.8247], ["F", "2i", 0.3833, 0.6573, 0.1], ["F", "2i", 0.4271, 0.391, 0.6428], ["F", "2i", 0.4851, 0.1325, 0.5437]], "relaxed_in": "r²SCAN+U (U = 2.5 eV on Fe)", "starting_structure": "a measured one from the Crystallography Open Database"}, "values": {"magnetic_order": "ferrimagnetic", "kind_of_order_is_decided_in_this_method": false, "net_moment_μB_per_formula_unit": 6.0, "magnetisation_T": 0.14, "site_moments_μB": {"Fe1": -3.4, "Fe2": 4.07, "F2": -0.04, "F5": 0.09, "F6": 0.06, "F7": 0.06, "F8": 0.08, "F9": 0.09, "F10": 0.09}, "with_spin_orbit": {"sizes_of_spin_moments_μB": {"Fe": {"from": 3.4, "to": 4.06}}, "net_spin_moment_μB_per_formula_unit": 6.0}, "without_it_on_the_same_k_points": {"sizes_of_spin_moments_μB": {"Fe": {"from": 3.4, "to": 4.07}}, "net_spin_moment_μB_per_formula_unit": 6.0}, "list_of_orders": [{"order": "spins opposed in all of the Fe1–Fe2 pairs at 3.94 Å, all of the Fe2–Fe2 pairs at 4.55 Å and all at 8.71 Å", "energy_meV_per_magnetic_atom": -25}, {"order": "spins opposed in all of the Fe1–Fe2 pairs at 3.94 Å, all of the Fe2–Fe2 pairs at 4.55 Å and none at 8.71 Å", "energy_meV_per_magnetic_atom": -25}, {"order": "the ground state's order (spins opposed in all of the Fe1–Fe2 pairs at 3.94 Å, none of the Fe2–Fe2 pairs at 4.55 Å and none at 8.71 Å)", "energy_meV_per_magnetic_atom": -25}, {"order": "parallel spins", "energy_meV_per_magnetic_atom": 0}]}, "ground_state": {"method": "r²SCAN+U", "program": "dft", "energy_above_hull_meV_per_atom": 0}, "notes_on_the_results": {"notes": ["By their coarse meshes of k-points, the list's energies can be several meV off.", "The magnetic order is undecided, since the lowest states are too close to rank with confidence. One of them has opposed spins and no net moment, and the values are for another. Spins are opposed in all of the Fe1–Fe2 pairs at 3.94 Å and in none of the Fe2–Fe2 pairs at 4.54 Å. The pairs that F bridges at over 140° are Fe–F–Fe at 3.94 Å (148 to 154°), all opposed.", "No state is clearly lower than this one, of those found from 18 collinear starts. The list's distances and energies, per Fe, are from rougher runs with fewer k-points, on the structure relaxed from parallel spins. With the two compared states relaxed and with the full k-points, this state lies 26 meV per Fe below parallel spins. The list leaves out further states, from −25 up.", "The electrons with a U may settle in several states, and this is the lowest that a search found in this cell."]}}